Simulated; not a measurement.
{"formula": "Ba5In2As6", "space_group": "Pbam", "property": "electric field gradients and quadrupole couplings", "method": {"name": "r²SCAN+rVV10", "program": "dft", "known_error": "In our tests on 74 crystals, 83 quadrupole couplings of various elements lay typically 10% from the measured ones, and within 25% four times in five, though small ones can be far off."}, "notes": ["The gradients are for atoms at rest. Vzz is the tensor's principal value of largest size. A coupling is the size of eQVzz/h, for the isotope's tabulated quadrupole moment Q (Stone, IAEA, INDC(NDS)-0833, 2021). A site's number counts its element's sites in the structure's order.", "Spin–orbit coupling is left out, which can move the gradients at and beside In. In our tests it moved some heavy elements' by next to nothing, and Bi's in Bi₂Se₃ by over half."], "caution": "The crystal's structure or ground state is in some doubt; see the notes after the results.", "structure": {"cell": {"a": 12.726, "b": 14.512, "c": 4.514}, "sites": [["Ba", "2a", 0, 0, 0], ["Ba", "4g", 0.084, 0.2558, 0], ["Ba", "4g", 0.1748, 0.5134, 0], ["In", "4h", 0.1755, 0.7123, 0.5], ["As", "4g", 0.1624, 0.8146, 0], ["As", "4h", 0.0107, 0.4143, 0.5], ["As", "4h", 0.1575, 0.1012, 0.5]], "relaxed_in": "r²SCAN+rVV10", "starting_structure": "a calculated one from the Alexandria database"}, "values": {"sites": {"Ba1": {"Vzz_1e21_V_per_m2": -3.88, "asymmetry": 0.63, "isotope": "137Ba", "quadrupole_coupling_size_MHz": 22.2, "highest_NQR_line_MHz": 11.8}, "Ba2": {"Vzz_1e21_V_per_m2": -5.88, "asymmetry": 0.13, "isotope": "137Ba", "quadrupole_coupling_size_MHz": 33.6, "highest_NQR_line_MHz": 16.8}, "Ba3": {"Vzz_1e21_V_per_m2": 7.87, "asymmetry": 0.35, "isotope": "137Ba", "quadrupole_coupling_size_MHz": 44.9, "highest_NQR_line_MHz": 22.9}, "In": {"Vzz_1e21_V_per_m2": 12.2, "asymmetry": 0.01, "isotope": "115In", "quadrupole_coupling_size_MHz": 228, "highest_NQR_line_MHz": 38.0}, "As1": {"Vzz_1e21_V_per_m2": -22.0, "asymmetry": 0.54, "Vzz_axis": "along a", "isotope": "75As", "quadrupole_coupling_size_MHz": 165, "highest_NQR_line_MHz": 86.5}, "As2": {"Vzz_1e21_V_per_m2": 27.9, "asymmetry": 0.77, "Vzz_axis": "towards a neighbouring As", "isotope": "75As", "quadrupole_coupling_size_MHz": 210, "highest_NQR_line_MHz": 115}, "As3": {"Vzz_1e21_V_per_m2": 17.6, "asymmetry": 0.37, "Vzz_axis": "towards a neighbouring In", "isotope": "75As", "quadrupole_coupling_size_MHz": 133, "highest_NQR_line_MHz": 67.8}}}, "ground_state": {"method": "r²SCAN+rVV10", "program": "dft", "energy_above_hull_meV_per_atom": 4, "magnetic_order": "none"}, "notes_on_the_results": {"notes": ["By Löwdin's projections, As1's p orbital along the axis of Vzz holds 1.47 electrons, and the two across it 1.18 each on average; As2's p orbital along the axis of Vzz holds 0.94 electrons, and the two across it 1.39 each on average; As3's p orbital along the axis of Vzz holds 1.15 electrons, and the two across it 1.40 each on average. These counts move charge from anions to cations, so they compare only between sites with like neighbours, and to about 0.03 electron. They can explain a change of tens of percent in a gradient, but no smaller one.", "The remaining notes are on the crystal's structure and ground state.", "In r²SCAN+rVV10, a gap as narrow as this crystal's is often half the real one, or less."]}, "run_times": {"this_property": ["r²SCAN+rVV10 single point with electric field gradients (26 atoms, 60 k-points): 24 s on 16 vCPUs (AMD EPYC).", "r²SCAN+rVV10 single point (26 atoms, 60 k-points): 40 s on 16 vCPUs (AMD EPYC).", "Together these used 17 vCPU-minutes."]}}